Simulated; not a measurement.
{"material": "amorphous SiO₂/largely crystalline HfO₂ with an oxide layer of 75% Ba and 25% Eu", "family": "dipole layers between amorphous silica and largely crystalline hafnia", "design": {"dopant": "Eu", "codopant": "Ba", "share": 75}, "added_cations_1e14_per_cm2": {"Ba": 5.44, "Eu": 1.81}, "method": "Learned potentials made this structure. NEP89 quenched the two films, and PET-MAD relaxed them, and then, with every mass set to 25 u, melted the middle of the stack at 5000 K, held it at 3200 K for 4.5 ps, cooled it to 1400 K in 9 ps and then to 100 K, and relaxed it. r²SCAN in VASP at 420 eV (PAW, Γ point, dipole correction) then relaxed it for up to 12 steps, towards 0.12 eV/Å. Atoms tagged 0 stayed where the potentials put them, and those tagged 2 moved as one body. A threshold shift is the vacuum step of a blank, which is the same stack with a layer of HfO₂, less this stack's. The learned potential is poor for open 4f shells, so it melted Y in place of Eu, and only the DFT relaxation tells the two apart. There Eu is trivalent, with its 4f electrons held in the core, so their levels are left out of the gap. Our DFT code has no PAW file of Eu, Gd or Yb with 4f in the core, so VASP calculated these cells. The undoped ones are our DFT code's.", "check_against_measurements": "This method missed its check: for six elements, differences between mean shifts were 0.32 V off, where 0.25 was allowed and predicting no change gives 0.44. That supports a large change's direction, and not its size. The other quantities are unchecked. No measured shift was compared for Ba. No measured shift was compared for Eu.", "limits": "There is no silicon channel, gate metal or fixed charge, and the layer was put at the interface by hand. The potentials have no explicit long-range electrostatics. PET-MAD's energies favour large dipoles more than r²SCAN's do, so it probably exaggerates differences between layers. The slab's free faces can set its gap. The melt's height is fixed by an assumed volume for each oxide, which the added thickness mostly repeats.", "note": "This is one small glass. Its step scatters from glass to glass by 0.6 to 1.2 V, depending on the layer, so only the mean of many is a prediction. A state's shares are of its weight inside VASP's PAW spheres, and another division would give other shares.", "zero_of_the_shifts": "The blank only adds HfO₂ to HfO₂, which should shift nothing, yet its vacuum step lies 0.26 ± 0.05 V from that of the stack with no layer, for an unknown cause. So the zero of these shifts is unsure by about that much, and those from the blank were mostly more negative than the measured ones.", "threshold_shift_of_all_cells_V": {"mean": -1.198, "standard_error": 0.086, "cells": 127, "mean_from_the_stack_with_no_layer": -0.934}, "r2SCAN": {"vacuum_step_hafnia_less_silica_eV": -1.104, "slab_gap_eV": 3.774, "highest_filled_state_shares": {"O": 0.93, "Si": 0.0, "Hf": 0.05, "Ba": 0.02, "Eu": 0.0}, "lowest_empty_state_shares": {"O": 0.2, "Si": 0.0, "Hf": 0.8, "Ba": 0.0, "Eu": 0.0}, "threshold_shift_V": -0.757, "largest_force_left_eV_per_angstrom": 0.116, "dopants": {"Ba": {"effective_coordination_number": 6.5, "oxygen_bond_angstrom": 2.782, "share_of_its_oxygens_on_Si": 0.52, "share_of_its_oxygens_on_Hf": 0.73}, "Eu": {"effective_coordination_number": 5.36, "oxygen_bond_angstrom": 2.284, "share_of_its_oxygens_on_Si": 0.42, "share_of_its_oxygens_on_Hf": 0.67}}, "Si_O_Si_bridges": 42, "oxygens_on_one_Si": 13, "O_O_bonds": 0}, "structure_from_the_learned_potentials": {"cell_angstrom": [10.5, 10.5, 29.0], "elements": "O O O O Si O Si O O O O O Si O O Si Si Si O Si Si O O O Si O Si O O Si O O O Si O O O O O Si Si O O Si O O O O O Si Si O O O O O O Si Si O Si O O O Si Si O O Si O O Si O Hf Hf O O O O O O O O O O O O Hf O O Hf Hf O O O Hf Hf O O Hf O Hf Hf O Hf Hf Hf Hf O O Hf O Hf O O O O O O O O O O Hf O O O O Hf Hf Hf Hf O O O O Hf O Hf O O Hf O O O O O O O Ba Eu O Ba Ba O Eu Ba Ba Ba O O", "tags": "01001111001000010100011011110001001000001110110010001011111100011010110121211222221112211222122211121112112111222212111121112122211212222221211111111111111111111", "positions_angstrom": [[7.958, 3.794, 7.466], [6.207, 8.433, 9.803], [5.118, 6.359, 5.165], [9.864, 5.05, 5.915], [3.056, 9.367, 9.474], [0.749, 3.071, 9.671], [3.42, 3.445, 10.798], [5.742, 10.1, 11.69], [9.252, 0.925, 7.617], [0.346, 1.408, 5.484], [4.78, 4.291, 11.353], [6.62, 9.999, 7.479], [1.799, 3.466, 8.428], [5.679, 4.941, 7.254], [5.818, 0.955, 5.306], [9.816, 2.063, 16.878], [1.825, 1.175, 6.161], [5.36, 8.541, 11.198], [1.164, 7.209, 6.372], [4.845, 2.131, 5.857], [5.746, 4.946, 5.622], [6.4, 3.595, 9.514], [6.575, 2.136, 11.616], [1.703, 10.051, 6.167], [0.566, 3.446, 11.268], [5.189, 1.467, 15.032], [8.763, 5.71, 11.521], [7.455, 4.722, 11.577], [5.318, 7.782, 7.495], [0.31, 5.913, 6.946], [3.46, 8.271, 5.82], [3.688, 1.93, 11.096], [8.858, 8.914, 8.646], [5.643, 9.071, 8.428], [3.754, 8.48, 10.697], [2.117, 8.838, 8.246], [7.311, 4.863, 5.157], [4.976, 3.59, 5.105], [1.847, 2.175, 7.449], [2.095, 8.552, 6.647], [9.54, 7.584, 9.257], [0.511, 9.998, 12.372], [7.511, 0.474, 9.785], [9.296, 1.217, 5.987], [8.062, 6.019, 16.084], [3.196, 3.792, 9.2], [4.357, 10.012, 8.746], [9.771, 6.56, 7.972], [8.621, 6.715, 10.261], [6.4, 3.652, 7.938], [5.002, 7.804, 5.895], [8.697, 2.614, 5.411], [0.221, 8.234, 10.283], [8.28, 0.032, 5.438], [10.036, 0.296, 9.976], [8.945, 6.418, 12.947], [2.103, 4.005, 11.64], [8.836, 0.039, 8.921], [7.043, 0.604, 11.352], [7.703, 5.536, 18.75], [6.719, 10.214, 5.842], [3.318, 1.574, 5.584], [5.481, 2.404, 7.367], [10.084, 4.756, 11.337], [0.515, 9.822, 10.769], [8.514, 4.124, 5.969], [2.035, 10.261, 10.338], [6.064, 8.851, 5.217], [6.32, 3.654, 11.116], [5.56, 7.477, 12.348], [1.253, 4.799, 7.679], [5.266, 3.088, 14.698], [6.326, 2.492, 22.071], [9.595, 9.681, 19.216], [7.791, 2.489, 23.464], [4.356, 8.693, 15.648], [4.983, 4.274, 20.176], [1.073, 5.992, 22.074], [1.073, 9.496, 22.071], [1.076, 2.495, 22.081], [9.049, 9.505, 21.873], [3.837, 7.746, 23.83], [4.095, 9.427, 18.608], [9.418, 8.577, 17.449], [0.066, 4.211, 20.312], [6.643, 4.238, 23.893], [3.8, 9.506, 21.875], [0.924, 2.561, 19.746], [7.94, 1.015, 14.955], [3.835, 4.244, 23.841], [5.213, 7.74, 22.364], [7.795, 5.989, 23.463], [6.061, 3.53, 16.126], [1.398, 7.745, 23.883], [9.051, 2.493, 21.882], [5.207, 0.742, 22.363], [6.831, 1.518, 16.49], [1.14, 9.351, 18.615], [7.836, 10.429, 19.426], [10.457, 0.745, 22.366], [10.47, 0.796, 20.247], [6.496, 5.354, 17.026], [2.626, 9.429, 19.886], [6.648, 7.74, 23.889], [3.564, 5.701, 19.32], [6.068, 9.722, 19.287], [7.796, 9.494, 23.46], [4.207, 2.4, 19.663], [9.834, 0.558, 17.442], [2.031, 0.389, 16.07], [2.545, 5.992, 23.46], [6.322, 9.491, 22.074], [2.544, 2.493, 23.468], [9.083, 4.244, 23.837], [2.576, 1.124, 19.766], [1.391, 0.742, 23.892], [10.016, 9.638, 14.753], [2.638, 3.712, 19.258], [6.199, 3.796, 13.601], [9.455, 7.719, 20.048], [9.082, 0.742, 23.838], [2.723, 7.42, 19.93], [4.753, 1.938, 17.802], [7.778, 6.627, 20.291], [6.64, 0.742, 23.889], [8.338, 2.726, 17.074], [3.833, 0.745, 23.837], [1.395, 4.246, 23.895], [10.46, 7.745, 22.361], [0.57, 9.527, 16.517], [3.48, 6.974, 16.067], [10.459, 4.242, 22.369], [2.939, 6.38, 14.252], [9.05, 5.995, 21.877], [9.087, 7.746, 23.83], [3.803, 5.99, 21.877], [2.544, 9.497, 23.458], [3.8, 2.497, 21.882], [5.207, 4.238, 22.368], [2.554, 5.711, 17.509], [6.324, 5.988, 22.078], [9.641, 0.777, 13.683], [5.361, 6.101, 15.439], [5.275, 0.736, 20.295], [0.017, 2.362, 12.365], [3.802, 3.629, 14.378], [0.33, 2.932, 17.819], [8.235, 0.238, 12.368], [1.516, 7.841, 16.043], [10.415, 6.179, 17.97], [4.034, 10.488, 16.691], [10.293, 2.185, 15.298], [8.595, 4.17, 14.346], [2.47, 3.224, 16.468], [6.21, 7.858, 20.169], [4.736, 5.649, 13.357], [7.416, 8.469, 15.296], [0.759, 7.504, 13.448], [3.28, 0.576, 12.926], [4.986, 6.287, 18.025], [6.345, 10.207, 17.236]]}, "structure_after_r2SCAN": {"cell_angstrom": [10.5, 10.5, 29.0], "elements": "O O O O Si O Si O O O O O Si O O Si Si Si O Si Si O O O Si O Si O O Si O O O Si O O O O O Si Si O O Si O O O O O Si Si O O O O O O Si Si O Si O O O Si Si O O Si O O Si O Hf Hf O O O O O O O O O O O O Hf O O Hf Hf O O O Hf Hf O O Hf O Hf Hf O Hf Hf Hf Hf O O Hf O Hf O O O O O O O O O O Hf O O O O Hf Hf Hf Hf O O O O Hf O Hf O O Hf O O O O O O O Ba Eu O Ba Ba O Eu Ba Ba Ba O O", "tags": "01001111001000010100011011110001001000001110110010001011111100011010110121211222221112211222122211121112112111222212111121112122211212222221211111111111111111111", "positions_angstrom": [[7.958, 3.794, 7.466], [6.196, 8.409, 9.793], [5.118, 6.359, 5.165], [9.864, 5.05, 5.915], [3.055, 9.375, 9.46], [0.736, 3.119, 9.651], [3.463, 3.431, 10.71], [5.719, 10.094, 11.651], [9.252, 0.925, 7.617], [0.346, 1.408, 5.484], [4.772, 4.348, 11.17], [6.62, 9.999, 7.479], [1.799, 3.466, 8.428], [5.679, 4.941, 7.254], [5.818, 0.955, 5.306], [9.71, 2.169, 16.634], [1.825, 1.175, 6.161], [5.342, 8.551, 11.173], [1.164, 7.209, 6.372], [4.845, 2.131, 5.857], [5.746, 4.946, 5.622], [6.415, 3.565, 9.52], [6.628, 2.082, 11.544], [1.703, 10.051, 6.167], [0.597, 3.533, 11.235], [5.201, 1.437, 14.701], [8.785, 5.749, 11.471], [7.587, 4.666, 11.464], [5.318, 7.782, 7.495], [0.31, 5.913, 6.946], [3.46, 8.271, 5.82], [3.739, 1.927, 11.031], [8.858, 8.914, 8.646], [5.643, 9.071, 8.428], [3.73, 8.471, 10.686], [2.117, 8.838, 8.246], [7.311, 4.863, 5.157], [4.976, 3.59, 5.105], [1.847, 2.175, 7.449], [2.095, 8.552, 6.647], [9.554, 7.599, 9.238], [0.547, 10.078, 12.3], [7.472, 0.427, 9.719], [9.296, 1.217, 5.987], [7.872, 6.088, 15.792], [3.213, 3.789, 9.128], [4.357, 10.012, 8.746], [9.771, 6.56, 7.972], [8.62, 6.754, 10.228], [6.4, 3.652, 7.938], [5.002, 7.804, 5.895], [8.697, 2.614, 5.411], [0.239, 8.269, 10.256], [8.28, 0.032, 5.438], [10.025, 0.331, 9.936], [8.855, 6.502, 12.887], [2.16, 4.027, 11.57], [8.819, 0.035, 8.899], [7.032, 0.561, 11.286], [7.544, 5.638, 18.425], [6.719, 10.214, 5.842], [3.318, 1.574, 5.584], [5.481, 2.404, 7.367], [10.201, 4.909, 11.362], [0.522, 9.869, 10.708], [8.514, 4.124, 5.969], [2.041, 10.307, 10.278], [6.064, 8.851, 5.217], [6.331, 3.642, 11.175], [5.561, 7.509, 12.34], [1.253, 4.799, 7.679], [5.241, 3.034, 14.311], [6.243, 2.615, 21.664], [9.487, 9.796, 18.916], [7.708, 2.612, 23.056], [4.194, 8.747, 15.251], [4.909, 4.393, 19.801], [0.99, 6.115, 21.667], [0.991, 9.62, 21.663], [0.993, 2.618, 21.673], [8.966, 9.628, 21.466], [3.754, 7.869, 23.422], [4.012, 9.503, 18.294], [9.341, 8.67, 17.19], [0.018, 4.35, 19.93], [6.56, 4.361, 23.486], [3.717, 9.629, 21.467], [0.885, 2.682, 19.406], [7.898, 1.181, 14.685], [3.753, 4.367, 23.433], [5.13, 7.863, 21.957], [7.713, 6.112, 23.055], [6.08, 3.587, 15.661], [1.316, 7.868, 23.475], [8.969, 2.616, 21.474], [5.124, 0.865, 21.956], [6.752, 1.569, 16.232], [1.041, 9.508, 18.303], [7.735, 10.566, 19.061], [10.374, 0.868, 21.958], [10.415, 0.923, 19.881], [6.349, 5.394, 16.71], [2.527, 9.549, 19.551], [6.566, 7.863, 23.482], [3.447, 5.805, 19.028], [5.982, 9.825, 18.924], [7.713, 9.617, 23.052], [4.152, 2.521, 19.267], [9.75, 0.658, 17.164], [1.87, 0.477, 15.613], [2.463, 6.115, 23.052], [6.24, 9.614, 21.667], [2.461, 2.616, 23.061], [9.0, 4.367, 23.429], [2.53, 1.243, 19.322], [1.309, 0.865, 23.485], [9.854, 9.651, 14.543], [2.577, 3.818, 18.924], [6.11, 3.782, 13.156], [9.349, 7.832, 19.718], [9.0, 0.865, 23.431], [2.596, 7.55, 19.587], [4.78, 2.094, 17.421], [7.666, 6.741, 19.934], [6.557, 0.865, 23.481], [8.224, 2.804, 16.857], [3.751, 0.868, 23.429], [1.312, 4.369, 23.487], [10.378, 7.868, 21.954], [0.448, 9.619, 16.252], [3.364, 7.047, 15.883], [10.377, 4.365, 21.961], [2.659, 6.224, 14.207], [8.967, 6.118, 21.47], [9.005, 7.869, 23.423], [3.72, 6.113, 21.47], [2.462, 9.62, 23.051], [3.718, 2.62, 21.475], [5.125, 4.362, 21.961], [2.389, 5.809, 17.266], [6.241, 6.111, 21.67], [9.6, 0.826, 13.532], [5.178, 6.111, 15.172], [5.193, 0.862, 19.902], [-0.012, 2.437, 12.271], [3.752, 3.513, 14.028], [0.25, 3.05, 17.521], [8.246, 0.118, 12.242], [1.467, 7.978, 15.836], [10.307, 6.283, 17.723], [3.889, 10.574, 16.363], [10.211, 2.309, 15.07], [8.487, 4.174, 14.16], [2.274, 3.458, 16.026], [6.107, 7.963, 19.791], [4.453, 5.666, 13.111], [7.198, 8.447, 14.73], [0.654, 7.57, 13.293], [3.168, 0.545, 12.85], [4.822, 6.394, 17.685], [6.245, 10.242, 16.899]]}, "run_times": ["melt and quench of 2 cells with the learned potential PET-MAD, 64 runs (161 atoms): 1,944 to 5,264 s each on 4 vCPUs (AMD EPYC, Intel Xeon).", "r²SCAN relaxation in VASP, 128 runs (161 atoms): 1,142 to 6,429 s each on 16 vCPUs (AMD EPYC, Intel Xeon).", "HSE06 single point in VASP, 4 runs (161 atoms): 1,401 to 2,580 s each on 16 vCPUs (AMD EPYC)."]}